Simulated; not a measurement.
{"formula": "ZnPtRh2O6", "space_group": "Cmmm", "property": "electric field gradients and quadrupole couplings", "method": {"name": "r²SCAN", "program": "dft", "known_error": "In our tests on 74 crystals, none a known magnet or with a U, 83 quadrupole couplings lay typically 10% from the measured ones, but small ones can be far off, and in four salts with nearly degenerate d orbitals Fe's Mössbauer splittings were mostly 1.6 to 3 times too large."}, "notes": ["The gradients are for atoms at rest. Vzz is the tensor's principal value of largest size. A coupling is the size of eQVzz/h, for the isotope's tabulated quadrupole moment Q (Stone, IAEA, INDC(NDS)-0833, 2021). A site's number counts its element's sites in the structure's order.", "Spin–orbit coupling is left out, which can move the gradients at and beside Pt. In our tests it moved some heavy elements' by next to nothing, and Bi's in Bi₂Se₃ by over half.", "The gradients are those of the magnetic state, whose order, uneven filling of the orbitals or slight distortion can give a site a gradient or an asymmetry that the structure's symmetry forbids. Where it makes a site's atoms differ, the largest is given. An NQR line leaves out the hyperfine field of that order, which would split it.", "The remaining notes are on the crystal's structure and ground state.", "Without a U, r²SCAN can turn an insulating oxide or halide with moments into a metal.", "The magnetic orders were compared without spin–orbit coupling, which is strong on Rh, and can change which is lowest.", "r²SCAN can give a metal moments that are too large, or that the real one lacks, and can choose the wrong order."], "caution": "Some of these results are doubtful; see the notes after them.", "values": {"sites": {"Zn": {"Vzz_1e21_V_per_m2": 9.0, "asymmetry": 0.1, "Vzz_axis": "along a", "isotope": "67Zn", "quadrupole_coupling_size_MHz": 26.5, "highest_NQR_line_MHz": 7.95}, "Pt": {"Vzz_1e21_V_per_m2": null}, "Rh": {"Vzz_1e21_V_per_m2": -6.16, "asymmetry": 0.98}, "O1": {"Vzz_1e21_V_per_m2": -5.94, "asymmetry": 0.62, "isotope": "17O", "quadrupole_coupling_size_MHz": 3.68, "highest_NQR_line_MHz": 1.04}, "O2": {"Vzz_1e21_V_per_m2": -7.58, "asymmetry": 0.42, "isotope": "17O", "quadrupole_coupling_size_MHz": 4.69, "highest_NQR_line_MHz": 1.36}}}, "structure": {"cell": {"a": 7.153, "b": 9.978, "c": 3.093}, "sites": [["Zn", "2a", 0, 0, 0], ["Pt", "2b", 0.5, 0, 0], ["Rh", "4f", 0.25, 0.25, 0.5], ["O", "4j", 0, 0.1482, 0.5], ["O", "8p", 0.1954, 0.3668, 0]], "relaxed_in": "r²SCAN", "starting_structure": "a calculated one, made by putting other elements into a structure from the Materials Project or the Crystallography Open Database and relaxing it with the learned potential PET-OMat"}, "ground_state": {"method": "r²SCAN", "program": "dft", "energy_above_hull_meV_per_atom": 47, "magnetic_order": "ferromagnetic", "kind_of_order_is_decided_in_this_method": false}, "notes_on_the_results": {"notes": ["In 10²¹ V/m², Vzz comes out as +17.8 (asymmetry 0.74) at Pt. That isn't given as a value, since it's what is left of large parts that cancel, on which our codes have disagreed.", "At Rh, O1 and O2, a coarser mesh of k-points may change the gradient by up to a quarter, or by 0.04 × 10²¹ V/m² where it is small.", "Where the asymmetry is near 1, Vzz's sign and axis say little.", "The remaining notes are on the crystal's structure and ground state.", "The magnetic order is undecided, since the lowest states are too close to rank with confidence."]}, "run_times": {"this_property": ["r²SCAN single point with electric field gradients, 2 runs (10 atoms, spin-polarised): 48 s (1,782 k-points) and 85 s (3,510 k-points) on 16 vCPUs (AMD EPYC)."]}}